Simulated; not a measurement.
{"material": "amorphous Si₀.₈Al₀.₂O₁.₉ on monolayer WS₂", "family": "amorphous insulators on monolayer channels", "design": {"channel": "WS2", "host": "Si", "guest": "Al", "share": 0.2, "nitrogen": 0}, "what": "one periodic stack of amorphous Si₀.₈Al₀.₂O₁.₉ and monolayer WS₂, with two interfaces", "formula": "Al8W12H8O80S24Si32", "method": "A stack is periodic, with one perfect trigonal prismatic sheet of 12 formula units between the two faces of a film of the insulator. The film was melted and quenched alone by the learned potential PET-MAD, with every mass set to 25 u, and four hydrogens on each face, which extra anions balance (two H₂O in an oxide). Restraints kept it within 21 Å, the anions apart, and each hydrogen on an anion near its face. That potential, with D3's dispersion, laid the sheet on the film and set the stack's height. Then r²SCAN+rVV10 relaxed its atoms for up to about eight steps at Γ, and r²SCAN at one other k-point lined up the sheet and the film's middle by the potentials at their atoms. The insulator's edges are medians over 6 cells of the glass alone, which PET-MAD quenched and r²SCAN relaxed. They are from PBE0 with 1/ε∞ of exact exchange, in one snapshot of PET-MAD's zero-point and 300 K vibrations. The sheet is cut from the 2H crystal, as r²SCAN+rVV10 relaxes that. Its edges are the free sheet's in HSE06, each moved as spin–orbit coupling moves r²SCAN's. The code is our DFT code, but for the crystal, the spin–orbit shifts and the glass's ε∞, which are VASP's.", "check_against_measurements": {"summary": "This method failed its check, against 20 barriers for holes by photoemission on MoS₂ and WS₂ of one or more layers. A change of insulator was 1.31 eV off (root mean square), where 0.5 was allowed and predicting no change gives 1.28. The values were 1.0 eV off, and the worst, one each of TiO₂ and ZnO, 2.5 eV. Three changes of channel on silica were 0.95 eV off, against 0.57. Six conduction edges by internal photoemission were from 0.4 eV too low to 1.4 eV too high. These figures are from before hydrogen was tethered to the anions in the melt. The channel's gap, which the barrier for electrons subtracts, is unchecked, as are the density, the permittivity and the bonds.", "properties": {}}, "caveats": ["The barriers rest on the dipoles of the film's faces, which the potential and the assumed amount of hydrogen set, and the standard errors leave that out. The potential feels no long-range field, and nothing keeps a film unpolarised. So a stack's barriers are for the film's middle, between faces whose own can differ by 2 eV. An insulator that is grown on a sheet may meet it quite differently, and its screening of the sheet's gap isn't included.", "A stack has a gap if r²SCAN gives it over 0.3 eV at its one k-point. The others are averaged in, and the mean is unsound if they are the majority.", "By our own rule, a cell is partly crystallised if its cations' strongest Bragg peak is over half a perfect crystal's. Glassy ones have 0.15 to 0.4 of it, and some lie between.", "The hybrid's gaps of these glasses can miss those of real films by about 2 eV either way. Silica's is 9.9 eV against a measured 8.9 (Afanas'ev and Stesmans, 2000).", "The quick quench leaves defects in some films, such as molecules of water, or silicon with under four anions."], "against_photoemission": "This very pair wasn't compared. In the check's SiO₂ on monolayer WS₂, the barrier for holes is 0.97 eV above one group's measured value. In the check's SiO₂ on multilayer WS₂, the insulator's conduction edge over the channel's valence edge is 0.59 eV above one group's measured value, and the barrier for holes is 0.85 eV above one group's measured value. This design may miss by another amount.", "this_stack": {"electron_barrier_ev": 2.353, "hole_barrier_ev": 4.533, "r2scan_gap_at_one_k_point_ev": 2.48}, "mean_of_all_stacks": {"electron_barrier_ev": 2.526, "hole_barrier_ev": 4.361, "percent_with_a_gap": 93.75}, "partly_crystallised": false, "strongest_bragg_peak_of_the_cations": 0.257, "closest_pair_across_without_hydrogen": {"atoms": "S–O", "angstrom": 2.97}, "hydrogens_on_no_anion": 0, "oxygens_with_two_or_more_hydrogens": 1, "silicons_with_under_four_anions": 0, "quench_ps": 13.8, "structure_from_learned_potential": {"lattice_angstrom": [[10.97, 0.0, 0.0], [-5.485, 9.5, 0.0], [0.0, 0.0, 26.838]], "sites_fractional": [["W", 0.1642, 0.6578, 0.0539], ["S", 0.8307, 0.3248, 0.9952], ["S", 0.8309, 0.3253, 0.1119], ["W", 0.331, 0.991, 0.054], ["S", 0.9977, 0.6581, 0.9955], ["S", 0.9973, 0.6586, 0.1119], ["W", 0.1639, 0.1582, 0.0534], ["S", 0.8311, 0.8252, 0.9953], ["S", 0.8306, 0.825, 0.1116], ["W", 0.3301, 0.4908, 0.0536], ["S", 0.9968, 0.1577, 0.9955], ["S", 0.9976, 0.1578, 0.1117], ["W", 0.4973, 0.8248, 0.0538], ["S", 0.1638, 0.4913, 0.9954], ["S", 0.1642, 0.491, 0.1119], ["W", 0.4976, 0.3249, 0.0534], ["S", 0.1647, 0.99, 0.9962], ["S", 0.1631, 0.9915, 0.111], ["W", 0.6643, 0.6581, 0.0534], ["S", 0.3307, 0.3242, 0.9951], ["S", 0.3307, 0.3242, 0.1115], ["W", 0.8305, 0.9917, 0.0536], ["S", 0.497, 0.6577, 0.9958], ["S", 0.4977, 0.658, 0.1117], ["W", 0.6646, 0.1584, 0.0537], ["S", 0.3309, 0.8249, 0.9956], ["S", 0.3309, 0.8251, 0.1121], ["W", 0.8309, 0.4912, 0.0536], ["S", 0.497, 0.1575, 0.9954], ["S", 0.4978, 0.1589, 0.1115], ["W", 0.9969, 0.8242, 0.0536], ["S", 0.6647, 0.4916, 0.9952], ["S", 0.6641, 0.4919, 0.1116], ["W", 0.9973, 0.3246, 0.0537], ["S", 0.6638, 0.9917, 0.9959], ["S", 0.6641, 0.9914, 0.112], ["Al", 0.7345, 0.3693, 0.7387], ["Si", 0.6712, 0.5682, 0.3311], ["Si", 0.3121, 0.8826, 0.3321], ["O", 0.4137, 0.1007, 0.5799], ["O", 0.9246, 0.2569, 0.5989], ["O", 0.3144, 0.1057, 0.2053], ["O", 0.5831, 0.379, 0.5964], ["O", 0.1403, 0.0228, 0.8126], ["O", 0.3599, 0.0615, 0.7652], ["Si", 0.1711, 0.349, 0.3931], ["O", 0.4584, 0.1021, 0.675], ["O", 0.5922, 0.7533, 0.7328], ["O", 0.5587, 0.7169, 0.5111], ["O", 0.4972, 0.4957, 0.766], ["O", 0.2834, 0.9634, 0.2874], ["Si", 0.6589, 0.6884, 0.4744], ["Si", 0.1069, 0.105, 0.3336], ["O", 0.3385, 0.3211, 0.6471], ["O", 0.6161, 0.5587, 0.6761], ["O", 0.5051, 0.2915, 0.4118], ["O", 0.0368, 0.3845, 0.6881], ["O", 0.9229, 0.4663, 0.5525], ["O", 0.4894, 0.9208, 0.7319], ["O", 0.2586, 0.7251, 0.3131], ["O", 0.6732, 0.9578, 0.8023], ["Si", 0.203, 0.178, 0.6674], ["Si", 0.0615, 0.5749, 0.5191], ["Si", 0.6147, 0.5304, 0.8099], ["O", 0.0526, 0.914, 0.4457], ["O", 0.7838, 0.6885, 0.5111], ["O", 0.7305, 0.734, 0.338], ["O", 0.7181, 0.7907, 0.5903], ["O", 0.1632, 0.6708, 0.8546], ["Al", 0.1373, 0.5728, 0.34], ["Si", 0.9556, 0.3358, 0.456], ["O", 0.0106, 0.5978, 0.7172], ["O", 0.3284, 0.052, 0.454], ["O", 0.7568, 0.5022, 0.3606], ["Si", 0.0164, 0.682, 0.8569], ["O", 0.1989, 0.6552, 0.5527], ["Si", 0.0735, 0.7424, 0.7495], ["Si", 0.5235, 0.5895, 0.7158], ["O", 0.6338, 0.1809, 0.7521], ["O", 0.0284, 0.2611, 0.426], ["Si", 0.8213, 0.3968, 0.3633], ["Si", 0.0543, 0.9728, 0.8643], ["O", 0.306, 0.3573, 0.4203], ["O", 0.1539, 0.5132, 0.7769], ["O", 0.4639, 0.5591, 0.5909], ["O", 0.5672, 0.5358, 0.4499], ["O", 0.8112, 0.6189, 0.61], ["O", 0.3806, 0.5544, 0.6856], ["O", 0.4766, 0.9801, 0.3443], ["Si", 0.4713, 0.4182, 0.4092], ["Si", 0.3492, 0.4697, 0.6327], ["O", 0.8585, 0.2365, 0.5013], ["O", 0.8788, 0.3538, 0.7629], ["O", 0.1365, 0.1046, 0.9022], ["O", 0.0981, 0.8891, 0.7272], ["O", 0.2785, 0.8615, 0.6321], ["O", 0.7105, 0.9991, 0.3732], ["Si", 0.624, 0.0803, 0.3733], ["Si", 0.4925, 0.1747, 0.4511], ["Si", 0.4796, 0.0621, 0.7304], ["O", 0.5111, 0.4847, 0.3538], ["Al", 0.7632, 0.8761, 0.3768], ["O", 0.7166, 0.4688, 0.7859], ["Si", 0.5564, 0.2427, 0.5638], ["O", 0.7159, 0.2462, 0.8498], ["Al", 0.7533, 0.1701, 0.8013], ["O", 0.733, 0.4055, 0.6773], ["Si", 0.8285, 0.7422, 0.5729], ["O", 0.671, 0.5374, 0.2717], ["O", 0.5436, 0.2548, 0.5042], ["O", 0.9392, 0.9746, 0.3427], ["O", 0.2068, 0.0495, 0.6414], ["Al", 0.9838, 0.8038, 0.4959], ["O", 0.635, 0.8359, 0.902], ["O", 0.585, 0.1083, 0.4298], ["Si", 0.8484, 0.296, 0.5558], ["O", 0.0325, 0.6808, 0.4884], ["O", 0.208, 0.1643, 0.7275], ["O", 0.8662, 0.3817, 0.42], ["Si", 0.244, 0.67, 0.8034], ["O", 0.9808, 0.7047, 0.7996], ["Si", 0.2015, 0.035, 0.758], ["O", 0.6915, 0.6964, 0.8199], ["Si", 0.3383, 0.0267, 0.6317], ["O", 0.2295, 0.7758, 0.7653], ["O", 0.7441, 0.813, 0.4366], ["O", 0.9865, 0.8558, 0.5585], ["O", 0.9238, 0.1764, 0.8118], ["Al", 0.7231, 0.8508, 0.848], ["Al", 0.318, 0.7717, 0.5909], ["Si", 0.5558, 0.7216, 0.5712], ["O", 0.1331, 0.0833, 0.2764], ["O", 0.4868, 0.8094, 0.5914], ["Si", 0.5408, 0.8385, 0.7678], ["O", 0.962, 0.4736, 0.329], ["O", 0.2062, 0.5044, 0.3794], ["O", 0.0615, 0.1784, 0.6533], ["O", 0.4127, 0.7287, 0.8055], ["Si", 0.2021, 0.0032, 0.2469], ["O", 0.6879, 0.2196, 0.5737], ["O", 0.8867, 0.542, 0.8783], ["O", 0.584, 0.4394, 0.8606], ["O", 0.1963, 0.4349, 0.6124], ["Si", 0.027, 0.4635, 0.7359], ["Si", 0.0503, 0.314, 0.6373], ["Al", 0.728, 0.4073, 0.8538], ["O", 0.2158, 0.8604, 0.3819], ["O", 0.129, 0.2587, 0.341], ["O", 0.0854, 0.4752, 0.4804], ["Si", 0.6844, 0.4871, 0.6399], ["O", 0.2029, 0.0845, 0.3737], ["O", 0.7102, 0.2355, 0.3457], ["O", 0.904, 0.9638, 0.8556], ["Si", 0.1968, 0.9743, 0.4159], ["O", 0.0686, 0.8695, 0.2211], ["O", 0.0451, 0.8277, 0.8846], ["H", 0.0831, 0.8101, 0.1984], ["H", 0.6967, 0.4684, 0.263], ["H", 0.4106, 0.16, 0.216], ["H", 0.9147, 0.8983, 0.3188], ["H", 0.5421, 0.7587, 0.9078], ["H", 0.0037, 0.2668, 0.8199], ["H", 0.9275, 0.0972, 0.8311], ["H", 0.2371, 0.1475, 0.9044]]}, "structure_after_r2scan": {"lattice_angstrom": [[10.97, 0.0, 0.0], [-5.485, 9.5, 0.0], [0.0, 0.0, 26.838]], "sites_fractional": [["W", 0.1878, 0.6479, 0.0543], ["S", 0.8541, 0.3141, 0.9961], ["S", 0.854, 0.315, 0.1133], ["W", 0.3546, 0.9807, 0.0544], ["S", 0.021, 0.647, 0.9956], ["S", 0.021, 0.6483, 0.1126], ["W", 0.187, 0.1474, 0.0543], ["S", 0.8536, 0.8152, 0.9954], ["S", 0.8539, 0.8135, 0.1126], ["W", 0.3535, 0.4804, 0.0543], ["S", 0.0194, 0.1483, 0.9967], ["S", 0.0208, 0.1474, 0.1133], ["W", 0.5211, 0.8148, 0.0544], ["S", 0.1866, 0.4805, 0.996], ["S", 0.1879, 0.4816, 0.113], ["W", 0.5205, 0.3142, 0.0543], ["S", 0.1885, 0.9806, 0.9961], ["S", 0.1862, 0.9794, 0.1118], ["W", 0.6875, 0.6475, 0.054], ["S", 0.3535, 0.3136, 0.9957], ["S", 0.3537, 0.3143, 0.1126], ["W", 0.8536, 0.981, 0.0547], ["S", 0.5198, 0.6469, 0.9962], ["S", 0.521, 0.6473, 0.1126], ["W", 0.6877, 0.1481, 0.0549], ["S", 0.3546, 0.8143, 0.9957], ["S", 0.3543, 0.8144, 0.113], ["W", 0.854, 0.4809, 0.0543], ["S", 0.5214, 0.1477, 0.9959], ["S", 0.5205, 0.1479, 0.1129], ["W", 0.0201, 0.8137, 0.0537], ["S", 0.6875, 0.4804, 0.9956], ["S", 0.6872, 0.4812, 0.1126], ["W", 0.0203, 0.3145, 0.055], ["S", 0.688, 0.9826, 0.9964], ["S", 0.6872, 0.9809, 0.1133], ["Al", 0.7251, 0.3649, 0.739], ["Si", 0.6652, 0.5754, 0.3312], ["Si", 0.3074, 0.8919, 0.3339], ["O", 0.4099, 0.1018, 0.5791], ["O", 0.9179, 0.2538, 0.5962], ["O", 0.3157, 0.1219, 0.2076], ["O", 0.5741, 0.3802, 0.5969], ["O", 0.132, 0.0193, 0.8117], ["O", 0.3521, 0.0596, 0.7637], ["Si", 0.1662, 0.3606, 0.391], ["O", 0.4535, 0.1024, 0.6741], ["O", 0.5856, 0.7525, 0.7323], ["O", 0.553, 0.7188, 0.512], ["O", 0.4846, 0.493, 0.7658], ["O", 0.2949, 0.9892, 0.2916], ["Si", 0.6546, 0.693, 0.4752], ["Si", 0.1027, 0.1139, 0.3345], ["O", 0.3318, 0.3228, 0.6475], ["O", 0.6075, 0.5584, 0.6763], ["O", 0.4948, 0.2972, 0.4114], ["O", 0.0218, 0.379, 0.6859], ["O", 0.9223, 0.4704, 0.5525], ["O", 0.48, 0.9171, 0.7305], ["O", 0.244, 0.7353, 0.3119], ["O", 0.6629, 0.9544, 0.8019], ["Si", 0.1965, 0.1783, 0.667], ["Si", 0.0594, 0.5801, 0.5187], ["Si", 0.6025, 0.5257, 0.8095], ["O", 0.0458, 0.9205, 0.4476], ["O", 0.7775, 0.6899, 0.5122], ["O", 0.7296, 0.7418, 0.3401], ["O", 0.7113, 0.7901, 0.5915], ["O", 0.1498, 0.6624, 0.852], ["Al", 0.126, 0.579, 0.337], ["Si", 0.95, 0.3436, 0.454], ["O", 0.0061, 0.5989, 0.7136], ["O", 0.3219, 0.0595, 0.4554], ["O", 0.7503, 0.509, 0.3608], ["Si", 0.004, 0.6748, 0.8545], ["O", 0.1983, 0.6576, 0.5518], ["Si", 0.065, 0.7403, 0.7474], ["Si", 0.514, 0.5883, 0.7159], ["O", 0.6266, 0.1763, 0.7515], ["O", 0.0232, 0.27, 0.4237], ["Si", 0.8121, 0.4013, 0.362], ["Si", 0.045, 0.9671, 0.8634], ["O", 0.3008, 0.3716, 0.4196], ["O", 0.1477, 0.5125, 0.773], ["O", 0.4565, 0.5604, 0.5912], ["O", 0.5639, 0.5427, 0.4491], ["O", 0.804, 0.6177, 0.6108], ["O", 0.3719, 0.5554, 0.6854], ["O", 0.4711, 0.9748, 0.3487], ["Si", 0.4648, 0.4264, 0.4084], ["Si", 0.341, 0.4703, 0.6326], ["O", 0.8528, 0.243, 0.4991], ["O", 0.8723, 0.357, 0.7624], ["O", 0.1275, 0.0954, 0.9023], ["O", 0.0898, 0.8878, 0.7257], ["O", 0.2717, 0.8625, 0.6315], ["O", 0.7104, 0.0093, 0.3767], ["Si", 0.6186, 0.0851, 0.3755], ["Si", 0.4852, 0.1832, 0.4514], ["Si", 0.4724, 0.0594, 0.7295], ["O", 0.5046, 0.492, 0.353], ["Al", 0.7615, 0.8846, 0.3789], ["O", 0.7024, 0.4626, 0.7854], ["Si", 0.5504, 0.2468, 0.5635], ["O", 0.7001, 0.2396, 0.849], ["Al", 0.7386, 0.1604, 0.8022], ["O", 0.7231, 0.4033, 0.6777], ["Si", 0.8218, 0.7418, 0.5741], ["O", 0.6531, 0.5352, 0.2724], ["O", 0.5363, 0.2644, 0.5044], ["O", 0.9352, 0.9843, 0.3447], ["O", 0.2028, 0.052, 0.6403], ["Al", 0.9774, 0.8078, 0.4971], ["O", 0.6157, 0.8314, 0.8984], ["O", 0.5797, 0.118, 0.4313], ["Si", 0.8442, 0.2997, 0.5541], ["O", 0.03, 0.688, 0.4896], ["O", 0.2003, 0.1628, 0.727], ["O", 0.8613, 0.3913, 0.4188], ["Si", 0.234, 0.6664, 0.8013], ["O", 0.9693, 0.6974, 0.7969], ["Si", 0.1931, 0.0325, 0.7572], ["O", 0.6823, 0.6917, 0.8194], ["Si", 0.3336, 0.0281, 0.6308], ["O", 0.2207, 0.7753, 0.7644], ["O", 0.742, 0.8202, 0.4385], ["O", 0.9795, 0.8566, 0.5601], ["O", 0.9112, 0.1736, 0.8132], ["Al", 0.7139, 0.8458, 0.8476], ["Al", 0.3135, 0.7734, 0.5911], ["Si", 0.55, 0.723, 0.5721], ["O", 0.1267, 0.0856, 0.2779], ["O", 0.4824, 0.8123, 0.5923], ["Si", 0.5313, 0.8357, 0.7671], ["O", 0.9511, 0.4752, 0.3267], ["O", 0.1978, 0.5147, 0.3769], ["O", 0.0545, 0.1769, 0.652], ["O", 0.4023, 0.7245, 0.8035], ["Si", 0.2083, 0.0165, 0.2493], ["O", 0.6839, 0.2264, 0.5722], ["O", 0.8734, 0.5362, 0.8762], ["O", 0.5698, 0.4338, 0.86], ["O", 0.1882, 0.4338, 0.6118], ["Si", 0.0176, 0.4627, 0.7335], ["Si", 0.0413, 0.3112, 0.6357], ["Al", 0.713, 0.4007, 0.8537], ["O", 0.2087, 0.8704, 0.383], ["O", 0.1273, 0.2694, 0.3393], ["O", 0.0807, 0.4813, 0.4789], ["Si", 0.6761, 0.4866, 0.6407], ["O", 0.1961, 0.0961, 0.3764], ["O", 0.6999, 0.2385, 0.3465], ["O", 0.8951, 0.9592, 0.8541], ["Si", 0.1898, 0.9829, 0.4174], ["O", 0.083, 0.8737, 0.2248], ["O", 0.0342, 0.8206, 0.8821], ["H", 0.1027, 0.8288, 0.1977], ["H", 0.7364, 0.5799, 0.2523], ["H", 0.4067, 0.1952, 0.2184], ["H", 0.9096, 0.9087, 0.3204], ["H", 0.5467, 0.7415, 0.9113], ["H", 0.9886, 0.264, 0.8229], ["H", 0.9163, 0.0932, 0.8311], ["H", 0.2276, 0.1363, 0.9059]]}, "definitions": "The barrier for holes is the channel's valence edge less the insulator's, and that for electrons is the insulator's conduction edge less the channel's. By our own rule, the glass's valence edge passes over one filled level for every 20 anions, which in oxides usually puts it 0.2 to 0.7 eV under the highest, and with nitrogen can put it further. Its conduction edge passes over up to as many empty levels that are spread over fewer than ten atoms.", "run_times": ["r²SCAN and HSE06 on the channel in our DFT code, 2 runs (3 to 12 atoms): 22 to 28 s each on 16 vCPUs (AMD EPYC, Intel Xeon).", "melt, quench and vibrations of the glass with PET-MAD, 6 runs (116 atoms): 2,184 to 2,346 s each on 4 vCPUs (AMD EPYC).", "r²SCAN relaxation of the glass in our DFT code, 6 runs (116 atoms): 107 to 225 s each on 16 vCPUs (AMD EPYC, Intel Xeon).", "levels of the glass in our DFT code, once with HSE06 and twice with dielectric-dependent PBE0, 6 runs (116 atoms): 189 to 423 s each on 16 vCPUs (AMD EPYC).", "melt and quench of the film with PET-MAD, 16 runs (128 atoms): 1,757 to 4,243 s each on 4 vCPUs (AMD EPYC).", "relaxation of the sheet on the film with PET-MAD and D3, 16 runs (164 atoms): 246 to 964 s each on 4 vCPUs (AMD EPYC, Intel Xeon).", "r²SCAN+rVV10 relaxation of the stack in our DFT code, 16 runs (164 atoms): 51 to 255 s each on 16 vCPUs (AMD EPYC, Intel Xeon)."]}